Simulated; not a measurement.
{"formula": "Ba4SnTe5", "space_group": "I4", "property": "Bader charges", "method": {"name": "r²SCAN+rVV10, with Bader's analysis of the density", "program": "our DFT code", "known_error": "In our tests on over 100 crystals, our DFT code's and VASP's mean charges of an element differed by 0.01 e in the median, and by about 0.3 e at most, in perchlorates, where our DFT code's match a calculation with all the electrons."}, "notes": ["Sites are numbered by element in the order of the structure's list, and are given only where an element's atoms differ by 0.05 e or more.", "A Bader charge is not an oxidation state: in a salt it's usually smaller, and in an alloy it also counts how the atoms share the space.", "Our own script averages the atoms' charges, and gives any maximum of the density on a bond between two like atoms of a non-metal or metalloid to those atoms.", "The values leave out spin–orbit coupling.", "The remaining notes are on the crystal's structure and ground state.", "The gap in r²SCAN+rVV10 is typically 20 to 30% too narrow, by our tests.", "With spin–orbit coupling a gap in r²SCAN+rVV10 is usually too narrow, so it needn't be nearer the real one than the gap without."], "values": {"mean_charges_e": {"Ba": 1.4, "Sn": 0.74, "Te": -1.27}, "charges_of_unlike_sites_e": {"Te1": -1.14, "Te2": -1.3}, "mean_basin_volumes_Å3": {"Ba": 29.6, "Sn": 30.1, "Te": 53.2}}, "structure": {"cell": {"a": 10.909, "c": 6.965}, "sites": [["Ba", "8c", 0.098, 0.2999, 0], ["Sn", "2a", 0, 0, 0.471], ["Te", "2a", 0, 0, 0.0463], ["Te", "8c", 0.0964, 0.2888, 0.4989]], "relaxed_in": "r²SCAN+rVV10", "starting_structure": "a calculated one from the Alexandria database"}, "ground_state": {"method": "r²SCAN+rVV10", "program": "our DFT code", "energy_above_hull_meV_per_atom": 34, "magnetic_order": "none"}, "run_times": {"this_property": ["Our DFT code, r²SCAN+rVV10 single point with Bader charges (10 atoms, 96 k-points): 44 s on 4 vCPUs (AMD EPYC)."]}}